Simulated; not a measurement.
{"formula": "Li6Ho(BO3)3", "space_group": "P2_1/c", "property": "point defect", "of": {"defect": "Mg on Li's site", "site": ["Li", "4e", 0.2154, 0.2058, 0.8657]}, "method": {"name": "HSE06 supercell at one k-point, with the atoms held where r²SCAN left them after a search in PBEsol, and corrected for its size", "program": "VASP 6.6.1, with our DFT code for the band gap and the permittivities, and pydefect 0.10.1 for the correction"}, "notes": ["This Mg has its usual valence at a charge of +1, so at −1 the last electrons may be trapped on the host's atoms beside it, or lie in its own 3s shell. Only the nearest neighbours are listed, so longer bonds may be left out.", "The remaining notes are on the crystal's structure and ground state.", "Ho is calculated as trivalent, with its 4f electrons held in the core, so their moment and levels are left out. Its PAW file is pslibrary's, regenerated with an added f projector that was set by agreement with VASP.", "The gap in r²SCAN is usually too narrow, but the 4f levels that are left out, above all Pr's and Tb's, can really lie inside a wide gap, and make the real one narrower still."], "caution": "Some of these results are doubtful; see the notes after them.", "values": {"host_band_gap_eV": 6.59, "stable_charges": null, "transition_levels": [{"charges": "+1/-1", "above_valence_band_eV": null, "below_conduction_band_eV": null}]}, "structure": {"cell": {"a": 7.144, "b": 16.285, "c": 6.611, "beta": 105.28}, "sites": [["Li", "4e", 0.0459, 0.03, 0.1705], ["Li", "4e", 0.0609, 0.7049, 0.0457], ["Li", "4e", 0.1936, 0.5347, 0.0557], ["Li", "4e", 0.2154, 0.2058, 0.8657], ["Li", "4e", 0.3643, 0.0531, 0.9166], ["Li", "4e", 0.4291, 0.0037, 0.3236], ["Ho", "4e", 0.4194, 0.6903, 0.8475], ["B", "4e", 0.0599, 0.6155, 0.6892], ["B", "4e", 0.2147, 0.1213, 0.5001], ["B", "4e", 0.4145, 0.6354, 0.3381], ["O", "4e", 0.0363, 0.0884, 0.4141], ["O", "4e", 0.0782, 0.6987, 0.7292], ["O", "4e", 0.1076, 0.0788, 0.9241], ["O", "4e", 0.2237, 0.5685, 0.7711], ["O", "4e", 0.2409, 0.2032, 0.5581], ["O", "4e", 0.3526, 0.6854, 0.1648], ["O", "4e", 0.3818, 0.0744, 0.5401], ["O", "4e", 0.4104, 0.5525, 0.3238], ["O", "4e", 0.491, 0.674, 0.5289]], "relaxed_in": "r²SCAN", "starting_structure": "a measured one from the Crystallography Open Database"}, "ground_state": {"method": "r²SCAN", "program": "our DFT code", "energy_above_hull_meV_per_atom": 2, "magnetic_order_without_4f_moments": "none"}, "notes_on_the_results": {"notes": ["Charges from +1 to −1 were calculated, in a supercell of 228 atoms whose images lie 10.9 Å apart. There, at one mean-value k-point, away from Γ, VASP relaxed 14 defect structures with PBEsol, and then, with r²SCAN, the best at each charge that the defect held. A relaxation stops, often at its first step in the second functional, once it is predicted to gain under 4 meV more in the first or 8 meV in the second, and that gain is counted. One that runs out of steps may have up to 50 meV left. The size correction (after Kumagai and Oba) uses a static permittivity of 6.9 to 9.0 by axis. Of three sites it is on the one that is lowest at a charge of +1, by 0.26 and 0.52 eV in PBEsol. Its other charges were started only there, and on another site its levels may differ. Of the six sites that Li has, only three were calculated.", "VASP then ran HSE06 on three of the defect's structures and on the perfect cell, with the atoms held. Those are the states that were stable in r²SCAN or might become so, and the hybrid hasn't tested any other charge. The valence-band top is the perfect cell's highest level, moved by r²SCAN's step from its k-point to the true top, and the gap of 6.6 eV is HSE06's by our DFT code. The 4f electrons of Ho are held in the core, so any band edge, level or trapping that they would bring is left out.", "As the Fermi level rises through the gap, the defect's charge seems to go from +1 to −1. (+1/−1) isn't settled: at a charge of 0, the study in r²SCAN, with self-interaction taken out, traps its electron, and the hybrid binds it less than that study does, and by under 0.6 eV if at all, on a structure from that study. Whatever that state's energy, the charges +1 and −1 cross 5.78 eV above the valence-band top and 0.81 eV below the conduction-band bottom, so the donor level is at least that deep. The charge of −1 may not be stable at all, since the state at a charge of 0 may lie lower.", "Counting from the valence-band top, the study from r²SCAN's energies, in the same gap, has (+1/0) at 5.23 eV; (0/−1) unsettled at 6.27 eV. That study's energy at a charge of 0 isn't plain r²SCAN's, whose self-interaction tends to spread a carrier. The trapped electron's energy is taken from its orbital, as calculated in the same structure without that carrier. Not all of that study's levels are settled.", "At a charge of +1, it has 5 O at 1.93 to 2.11 Å, where Li had 5 O at 1.93 to 2.28 Å. At a charge of −1, it has 4 O at 1.98 to 2.23 Å, where Li had 5 O at 1.93 to 2.28 Å (of which 1 O is now 3.60 Å away), and lies 1.3 Å off the site.", "With self-interaction taken out, the study in r²SCAN traps an electron 1.35 eV from the conduction-band bottom, at a charge of 0. Methods can differ by half an eV or more on such a carrier, even on one structure.", "These further numbers aren't settled. A state at a charge of 0 isn't counted, since a carrier is bound less than in r²SCAN with its self-interaction taken out. If it is counted, then by HSE06's own states, at +1, 0 and −1, the metastable (+1/0) lies 0.58 eV below the conduction-band bottom.", "HSE06 often makes so wide a gap too narrow, by a few tenths of an eV or, in the widest, by over 2 eV, so levels may lie further from one edge or both than is given, and one just inside the true gap may be missed."], "on_the_method": {"known_error": "Twenty donors' levels were 0.13 eV from measured ones on average, but the eight deeper than 0.1 eV were 0.3 off and the worst 1.2."}}, "run_times": {"this_property": ["Our DFT code, r²SCAN single point (76 atoms, 16 k-points): 13 s on 16 vCPUs (AMD EPYC).", "Our DFT code, HSE06 single point (76 atoms, 10 k-points): 3.0 min on 32 vCPUs (AMD EPYC).", "Our DFT code, r²SCAN single point with band energies (76 atoms, 24 k-points, bands at 4 k-points): 19 s on 16 vCPUs (AMD EPYC).", "Our DFT code, r²SCAN DFPT Γ-point phonons, permittivity and Born charges with their ground state (76 atoms, 16 k-points): 1.8 h on 16 vCPUs (AMD EPYC).", "pydefect, finite-size charge corrections, 24 runs: 3 to 7 s each on 4 vCPUs, summing to 1.7 min.", "Its runs, timed or not, include those on the perfect crystal, and the semilocal search for the defect's structures."]}}